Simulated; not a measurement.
{"formula": "C12H23BrO3", "space_group": "P-1", "property": "spin–orbit splittings at the band edges", "method": {"name": "r²SCAN with spin–orbit coupling", "program": "dft", "known_error": "In our tests on 11 semiconductors with no atom heavier than tellurium, r²SCAN's split-off energies were typically 5% under the measured ones (in Carrier and Wei, arXiv:cond-mat/0403409), while its gaps are usually too narrow, and its spin splittings have had only one test against measurement (Sakano et al., arXiv:1205.3005)."}, "notes": ["The bands, and so the gap, were made self-consistent with spin–orbit coupling, with no atom moved.", "The crystal has an inversion, which with time reversal keeps every level twofold, so no band's spins are split.", "Coordinates of k are in the reciprocal axes of the conventional cell.", "The remaining notes are on the crystal's structure and ground state.", "In a crystal of molecules, the gap in r²SCAN+rVV10 was typically 35 to 45% narrower than by G₀W₀ in our tests."], "values": {"r²SCAN_gap_without_the_coupling_eV": 4.57, "r²SCAN_gap_with_the_coupling_eV": 4.57, "valence_top_at": "zone-boundary point k = (0, 0, 0.5)", "conduction_bottom_at": "near k = (0.5, 0.42, 0.08)", "valence_spin_splitting_meV": 0, "valence_spin_splitting_coefficient_α_eV_Å": 0, "conduction_spin_splitting_meV": 0, "conduction_spin_splitting_coefficient_α_eV_Å": 0}, "structure": {"cell": {"a": 5.154, "b": 8.152, "c": 16.453, "alpha": 87.32, "beta": 84.3, "gamma": 73.34}, "sites": [["C", "2i", 0.015, 0.4286, 0.3682], ["C", "2i", 0.0462, 0.444, 0.7029], ["C", "2i", 0.0424, 0.7351, 0.0772], ["C", "2i", 0.0481, 0.0545, 0.8023], ["C", "2i", 0.0572, 0.2452, 0.3448], ["C", "2i", 0.0786, 0.4071, 0.8888], ["C", "2i", 0.0949, 0.259, 0.6783], ["C", "2i", 0.102, 0.4486, 0.1602], ["C", "2i", 0.0901, 0.1183, 0.4163], ["C", "2i", 0.1581, 0.8245, 0.1387], ["C", "2i", 0.2344, 0.121, 0.739], ["C", "2i", 0.3703, 0.358, 0.1143], ["H", "2i", -0.0121, 0.3548, 0.1767], ["H", "2i", 0.0826, 0.8431, 0.5376], ["H", "2i", 0.0722, 0.0074, 0.2304], ["H", "2i", 0.1009, 0.7579, 0.3336], ["H", "2i", 0.1248, 0.7549, 0.6847], ["H", "2i", 0.1008, -0.0093, 0.3962], ["H", "2i", 0.1358, 0.4644, 0.9406], ["H", "2i", 0.1429, 0.5334, 0.5817], ["H", "2i", 0.1745, 0.9538, 0.8395], ["H", "2i", 0.2124, 0.6812, 0.0316], ["H", "2i", 0.2197, 0.2426, 0.6197], ["H", "2i", 0.2358, 0.4581, 0.7233], ["H", "2i", 0.2088, 1.0002, 0.0553], ["H", "2i", 0.2299, 0.2087, 0.2985], ["H", "2i", 0.2682, 0.351, 0.8513], ["H", "2i", 0.275, 0.1093, 0.4455], ["H", "2i", 0.2992, 0.7262, 0.1727], ["H", "2i", 0.3359, 0.1251, 0.9383], ["H", "2i", 0.3373, 0.3039, 0.0581], ["H", "2i", 0.3521, 0.0093, 0.7036], ["H", "2i", 0.3859, 0.1624, 0.7683], ["H", "2i", 0.4829, 0.2535, 0.1521], ["H", "2i", 0.4939, 0.4458, 0.0995], ["O", "2i", 0.1532, 0.1417, 0.9666], ["O", "2i", 0.1675, 0.5098, 0.2335], ["O", "2i", 0.3183, 0.9227, 0.0943], ["Br", "2i", 0.3419, 0.4472, 0.4182]], "relaxed_in": "r²SCAN+rVV10", "starting_structure": "a measured one from the Crystallography Open Database"}, "ground_state": {"method": "r²SCAN+rVV10", "program": "dft", "energy_above_hull_meV_per_atom": 125, "magnetic_order": "none"}, "notes_on_the_results": {"notes": ["Without the coupling, neither edge is a threefold level that lies clear of the other bands, so no split-off energy is given."]}, "run_times": {"this_property": ["r²SCAN single point, 2 runs (78 atoms): 21 s (18 k-points) and 24 s (70 k-points) on 16 vCPUs (Intel Xeon).", "r²SCAN single point with band energies, 2 runs (78 atoms, 18 k-points): 20 s (bands at 59 k-points) and 31 s (bands at 44 k-points) on 16 vCPUs.", "r²SCAN+SOC single point with band energies (78 atoms, 18 k-points, with a search for the band edges over many further k-points): 20 s on 16 vCPUs (AMD EPYC).", "Together these used 31 vCPU-minutes."]}}